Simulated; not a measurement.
{"formula": "ZnSnAs2", "space_group": "R3m", "property": "plasma frequency and Fermi velocity", "method": {"name": "r²SCAN+rVV10", "program": "The DFT code and BoltzTraP2 26.3.1", "known_error": "In our tests on 28 metals, its plasma frequencies missed the measured ones by 13% in the median and were mostly too high, most of all in the magnets Fe and FeSn, at 1.7 and 2.6 times the measured."}, "caution": "Some of these results are doubtful; see the notes after them.", "values": {"plasma_frequency_eV": null, "rms_fermi_velocity_1e5_m_per_s": null, "resistivity_times_mean_free_path_1e-16_ohm_m2": null}, "structure": {"cell": {"a": 4.136, "c": 20.218}, "sites": [["Zn", "3a", 0, 0, 0], ["Sn", "3a", 0, 0, 0.4817], ["As", "3a", 0, 0, 0.355], ["As", "3a", 0, 0, 0.873]], "relaxed_in": "r²SCAN+rVV10", "starting_structure": "a calculated one from the Alexandria database"}, "ground_state": {"method": "r²SCAN+rVV10", "program": "dft", "energy_above_hull_meV_per_atom": 41, "magnetic_order": "none"}, "notes_on_the_results": {"notes": ["BoltzTraP2 interpolated the bands from 12546 irreducible k-points. The sums over the Fermi surface are at 300 K, without spin–orbit coupling. The plasma frequency is Drude's, unscreened. All electrons are taken to have one mean free path λ, which isn't calculated. Correlations that make electrons heavier are left out. The figures below failed a check, so they are only a guide, and aren't given as values.", "The plasma frequency is 0.33 eV in the ab plane and 0.24 along c, with a root mean square of 0.31. The root-mean-square velocity is 2.72 × 10⁵ m/s. On their own k-mesh, these sums have 0.012 states per eV and atom at the Fermi level.", "The resistivity times λ is 1300 × 10⁻¹⁶ Ω m² in the ab plane and 2800 along c, with a harmonic mean of 1600. A product of over 999 isn't given as a value, since it is only rough, and the k-mesh's noise can make it far too low.", "With under 0.02 states per eV and atom at the Fermi level the sums are unsure, since the k-meshes may miss or misjudge such small pockets of carriers. The valence and conduction bands overlap by next to nothing, if at all, so the number of carriers depends strongly on the temperature.", "The remaining notes are on the crystal's structure and ground state.", "The crystal lies 41 meV per atom above another structure of this formula, a measured one (COD 2310651) in space group I-42d.", "The ground state's bands, in r²SCAN+rVV10, touch or overlap only slightly, and that functional can close a real gap."]}, "run_times": {"this_property": ["r²SCAN+rVV10 single point with band energies, 7 runs (4 atoms, 500 k-points): from 15 s (bands at 98 k-points) to 22 s (bands at 320 k-points) on 4 vCPUs (AMD EPYC), summing to 2.2 min.", "r²SCAN+rVV10 single point with band energies, 9 runs (4 atoms, 500 k-points): from 11 s (bands at 512 k-points) to 32 s (bands at 2,509 k-points) on 16 vCPUs (AMD EPYC), summing to 3.5 min.", "BoltzTraP2, band interpolation and Boltzmann transport, 4 runs (4 atoms, 3 bands): from 4 s (98 irreducible k-points) to 14 s (1,513 irreducible k-points) on 4 vCPUs (AMD EPYC), summing to 29 s.", "BoltzTraP2, band interpolation and Boltzmann transport, 2 runs (4 atoms, 3 bands): 66 s (4,336 irreducible k-points) and 12 min (12,546 irreducible k-points) on 32 vCPUs.", "Together these used 8.0 vCPU-hours."]}}